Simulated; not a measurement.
{"formula": "Fr2KAt3", "space_group": "P-3m1", "property": "spin–orbit splittings at the band edges", "method": {"name": "r²SCAN with spin–orbit coupling", "program": "dft", "known_error": "In our tests on 11 semiconductors with no atom heavier than tellurium, r²SCAN's split-off energies were typically 5% under the measured ones (in Carrier and Wei, arXiv:cond-mat/0403409), while its gaps are usually too narrow, and its spin splittings have had only one test against measurement (Sakano et al., arXiv:1205.3005)."}, "notes": ["The bands, and so the gap, were made self-consistent with spin–orbit coupling, with no atom moved.", "The crystal has an inversion, which with time reversal keeps every level twofold, so no band's spins are split.", "The remaining notes are on the crystal's structure and ground state.", "Nearly all the compounds of At and Fr from which the hull is built are copies of like elements' compounds, so a missing competing phase is likelier than usual.", "Spin–orbit coupling, left out unless a result names it, is strong in At. In our r²SCAN tests it raised four astatides' formation energies by 0.2 eV per At atom, lowered KAtF₄'s by as much, and narrowed the astatides' gaps by up to 0.9 eV.", "The gap in r²SCAN+rVV10 is typically 20 to 30% too narrow, by our tests.", "With spin–orbit coupling a gap in r²SCAN+rVV10 is usually too narrow, so it needn't be nearer the real one than the gap without."], "caution": "Some of these results are doubtful; see the notes after them.", "values": {"r²SCAN_gap_without_the_coupling_eV": 3.42, "r²SCAN_gap_with_the_coupling_eV": 2.59, "valence_top_at": "Γ", "conduction_bottom_at": "Γ", "valence_spin_splitting_meV": 0, "valence_spin_splitting_coefficient_α_eV_Å": 0, "conduction_spin_splitting_meV": 0, "conduction_spin_splitting_coefficient_α_eV_Å": 0}, "structure": {"cell": {"a": 5.399, "c": 13.586}, "sites": [["Fr", "2d", "1/3", "2/3", 0.32], ["K", "1a", 0, 0, 0], ["At", "1b", 0, 0, 0.5], ["At", "2d", "1/3", "2/3", 0.8605]], "relaxed_in": "r²SCAN+rVV10", "starting_structure": "a guess, made by putting other elements into another crystal's structure, with its cell estimated from like compounds, by learned potentials and a fit to DFT's volumes"}, "ground_state": {"method": "r²SCAN+rVV10", "program": "dft", "energy_above_hull_meV_per_atom": 46, "magnetic_order": "none"}, "notes_on_the_results": {"notes": ["Without the coupling, the valence edge at Γ has three levels within 34 meV. With it, the second pair of levels there lies 30 meV lower than the first, and the third 344 meV lower. The closest fit to one threefold level has a split-off energy of 328 meV. That doesn't count as a value, since without the coupling another level lies only 244 meV beyond them, and may be among those pairs.", "Without the coupling, the conduction edge isn't a threefold level that lies clear of the other bands, so it gets no split-off energy."]}, "run_times": {"this_property": ["r²SCAN single point, 2 runs (6 atoms): 9 s (36 k-points) and 25 s (144 k-points) on 4 vCPUs (Intel Xeon).", "r²SCAN single point with band energies, 2 runs (6 atoms, 36 k-points): 15 s (bands at 4 k-points) and 36 s (bands at 48 k-points) on 4 vCPUs (Intel Xeon).", "r²SCAN+SOC single point with band energies (6 atoms, 36 k-points, with a search for the band edges over many further k-points): 3.2 min on 16 vCPUs (Intel Xeon).", "Together these used 56 vCPU-minutes."]}}